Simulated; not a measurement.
{"formula": "Sc8C2N3", "space_group": "C2/m", "property": "optical response and colour of a metal", "method": {"name": "r²SCAN", "program": "dft", "known_error": "In our tests on 21 metals, its reflectance near 633 nm missed the measured one by 4 percentage points in the median, but by 19 to 28 in copper, TiN and AuAl₂, and in an earlier test by 38 in VN."}, "notes": ["The spectrum is that of independent particles, without local fields or spin–orbit coupling. The free electrons' damping isn't calculated, but taken as 0.1 eV. The transitions between bands are smeared by 0.1 eV, and their lifetimes, which would smooth peaks and dips, are left out.", "A reflectance is a flat surface's at normal incidence, and the colour is that of its mirror reflection in daylight. They and ε are means over polarisations. The film is free-standing and has that mean ε, and the sunlight is AM1.5G. The sphere is far smaller than the wavelength, and a value for a range is a mean over photon energy.", "The lowest plasmon is taken as the first energy at which ε₁ rises through zero with an ε₂ under 2, or under 5 if that zero is sharp. The strongest peak of energy loss can lie far higher. Over 8 eV ε₁ often grazes zero, so the plasmon can be many eV wide, and another zero could have counted. Its energy hasn't been tested against measurement."], "values": {"unscreened_plasma_energy_of_free_electrons_eV": 2.23, "least_unscreened_plasma_energy_over_polarisations_eV": 1.63, "polarisation_of_plasmon_and_onset": "in the direction in which the crystal conducts best", "lowest_plasmon_eV": 12.8, "interband_onset_eV": null, "reflectance_percent": {"450 nm": 30, "550 nm": 38, "633 nm": 40, "650 nm": 40}, "permittivity_at_633_nm": {"ε1": 6.4, "ε2": 12}, "interband_ε2": {"0.5 eV": 19, "0.75 eV": 17, "1 eV": 9.6, "1.25 eV": 7.2, "1.5 eV": 8.9, "2 eV": 12, "3 eV": 6.6, "5 eV": 7.7}, "colour_CIELAB": {"L*": 68, "a*": -1, "b*": 10, "C*": 10}, "sunlight_absorbed_by_an_opaque_piece_percent": 63, "daylight_through_a_10_nm_film_percent": 40, "width_of_hyperbolic_range_eV": 0.0, "absorption_of_a_small_sphere_in_water_um2_per_um3": {"400 to 700 nm": 17, "700 to 1350 nm": 7.2}, "mean_interband_ε2_from_800_to_2500_nm": 12}, "structure": {"cell": {"a": 11.286, "b": 6.529, "c": 5.632, "beta": 109.16}, "sites": [["Sc", "4i", 0.117, 0, 0.7409], ["Sc", "4i", 0.3793, 0, 0.28], ["Sc", "8j", 0.1252, 0.2398, 0.2626], ["C", "4i", 0.2517, 0, 0.5038], ["N", "2a", 0, 0, 0], ["N", "4h", 0, 0.2503, 0.5]], "relaxed_in": "r²SCAN", "starting_structure": "a calculated one from the Alexandria database"}, "ground_state": {"method": "r²SCAN", "program": "dft", "energy_above_hull_meV_per_atom": 23, "magnetic_order": "none"}, "notes_on_the_results": {"notes": ["The free electrons' plasma energy is 2.23 eV (2.5 at 6° from a, 2.4 along b and 1.6 nearly perpendicular to the ab plane). The plasmon is given for light polarised in the direction in which the crystal conducts best. That polarisation's ε₁ first rises through zero at 1.04 eV, but with an ε₂ of 7.2 that is too damped to count as a plasmon. The lowest zero that is sharp, or has little loss, is the plasmon at 12.80 eV.", "Up to 8 eV, the mean ε₂ of the transitions between bands has local peaks of 21 at 0.6 eV, 12 at 2.0 eV and 8.1 at 5.2 eV. For light polarised in the direction in which the crystal conducts best, the ε₂ of the transitions between bands is already over 1 at 0.3 eV, the lowest energy that is looked at, so no onset is given. A clear window, in which it stays under 1 just above the plasmon, is looked for only where the plasmon lies under 5 eV.", "At 633 nm, depending on the polarisation, the reflectance runs from 38 to 42%, a contrast of 3 points by the unrounded values.", "Between 0.5 and 5 eV, a small sphere of it in water absorbs with its most prominent peak at 1.05 eV, where its cross-section for each volume is 9.1 μm² per μm³ and ε is 0.19 + 6.8i for the polarisation that absorbs most. By 5 eV that cross-section has risen further, to 38. The sphere's plasmon needs ε₁ near −3.5 and a small ε₂.", "From 0.43 eV to 1.04 eV, ε₁ is negative for one polarisation and positive for another, and that is the widest of several such stretches. But to count as hyperbolic it has to be larger in size than ε₂ in both, and no such range is 0.05 eV wide. Within that stretch it comes nearest at 0.88 eV, where ε is −5.3 + 12i at 6° from a and 6.9 + 12i nearly perpendicular to the ab plane."]}, "run_times": {"this_property": ["r²SCAN single point with independent-particle optics (13 atoms, 336 k-points, 100 empty bands): 13 min on 16 vCPUs (AMD EPYC)."]}}